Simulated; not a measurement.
{"formula": "Sr2PtSn3", "space_group": "Cm", "property": "optical response and colour of a metal", "method": {"name": "r²SCAN", "program": "dft", "known_error": "In our tests on 21 metals, its reflectance near 633 nm missed the measured one by 4 percentage points in the median, but by 19 to 28 in copper, TiN and AuAl₂, and in an earlier test by 38 in VN."}, "notes": ["The spectrum is that of independent particles, without local fields or spin–orbit coupling. The free electrons' damping isn't calculated, but taken as 0.1 eV. The transitions between bands are smeared by 0.1 eV, and their lifetimes, which would smooth peaks and dips, are left out.", "A reflectance is a flat surface's at normal incidence, and the colour is that of its mirror reflection in daylight. They and ε are means over polarisations. The film is free-standing and has that mean ε, and the sunlight is AM1.5G. The sphere is far smaller than the wavelength, and a value for a range is a mean over photon energy.", "The lowest plasmon is taken as the first energy at which ε₁ rises through zero with an ε₂ under 2, or under 5 if that zero is sharp. The strongest peak of energy loss can lie far higher. Over 8 eV ε₁ often grazes zero, so the plasmon can be many eV wide, and another zero could have counted. Its energy hasn't been tested against measurement."], "structure": {"cell": {"a": 11.385, "b": 4.938, "c": 8.037, "beta": 133.19}, "sites": [["Sr", "2a", 0, 0, 0], ["Sr", "2a", 0.1136, 0, 0.6075], ["Pt", "2a", 0.3747, 0, 0.5584], ["Sn", "2a", 0.3846, 0, 0.2201], ["Sn", "2a", 0.6794, 0, 0.9657], ["Sn", "2a", 0.7317, 0, 0.4035]], "relaxed_in": "r²SCAN", "starting_structure": "a calculated one from the Alexandria database"}, "values": {"unscreened_plasma_energy_of_free_electrons_eV": 2.59, "least_unscreened_plasma_energy_over_polarisations_eV": 2.04, "polarisation_of_plasmon_and_onset": "in the direction in which the crystal conducts best", "lowest_plasmon_eV": 11.97, "interband_onset_eV": null, "reflectance_percent": {"450 nm": 52, "550 nm": 55, "633 nm": 53, "650 nm": 52}, "permittivity_at_633_nm": {"ε1": 4.6, "ε2": 23}, "interband_ε2": {"0.5 eV": 34, "0.75 eV": 31, "1 eV": 36, "1.25 eV": 26, "1.5 eV": 21, "2 eV": 23, "3 eV": 15, "5 eV": 5.8}, "colour_CIELAB": {"L*": 79, "a*": -2, "b*": 2, "C*": 3}, "sunlight_absorbed_by_an_opaque_piece_percent": 46, "daylight_through_a_10_nm_film_percent": 21, "width_of_hyperbolic_range_eV": 0.0, "absorption_of_a_small_sphere_in_water_um2_per_um3": {"400 to 700 nm": 14, "700 to 1350 nm": 5.2}, "mean_interband_ε2_from_800_to_2500_nm": 30}, "ground_state": {"method": "r²SCAN", "program": "dft", "energy_above_hull_meV_per_atom": 72, "magnetic_order": "none"}, "notes_on_the_results": {"notes": ["The free electrons' plasma energy is 2.59 eV (2.9 along b, 2.7 at 55° from c and 2.0 at 11° from a). The plasmon is given for light polarised in the direction in which the crystal conducts best. That polarisation's ε₁ first rises through zero at 0.76 eV, but with an ε₂ of 37 that is too damped to count as a plasmon. The lowest zero that is sharp, or has little loss, is the plasmon at 11.97 eV.", "For light polarised in the direction in which the crystal conducts best, the ε₂ of the transitions between bands is already over 1 at 0.3 eV, the lowest energy that is looked at, so no onset is given. A clear window, in which it stays under 1 just above the plasmon, is looked for only where the plasmon lies under 5 eV.", "At 633 nm, depending on the polarisation, the reflectance runs from 48 to 55%, a contrast of 7 points.", "The absorption of a small sphere of it in water has no strong, clear peak between 0.5 and 5 eV, but rises to 91 μm² per μm³ by 5 eV. The sphere's plasmon needs ε₁ near −3.5 and a small ε₂.", "From 2.01 eV to 2.92 eV, ε₁ is negative for one polarisation and positive for another, and that is the widest of several such stretches. But to count as hyperbolic it has to be larger in size than ε₂ in both, and no such range is 0.05 eV wide. Within that stretch it comes nearest at 2.14 eV, where ε is −4.1 + 23i at 16° from a and 3.7 + 20i along b."]}, "run_times": {"this_property": ["r²SCAN single point with independent-particle optics (6 atoms, 360 k-points, 102 bands, k·p interpolation between the k-points): 2.0 min on 4 vCPUs (AMD EPYC)."]}}